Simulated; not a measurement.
{"fragment": "CHCHCHCHCCHCH", "formula": "C7H6", "face": "NiSi(010)", "about": "Part of a network of reactions for the thermal atomic layer deposition of NiSi on itself. The slab was cut from the crystal at rev-vdW-DF2's lattice (a = 5.156, b = 3.364, c = 5.600 Å), and is 6.7 Å thick, with its lowest 40% of atoms held and Ni and Si outermost. In rev-vdW-DF2 its surface energy is 16% above that of the lowest face that was tried, (111), at chemical potentials midway between those of the film's equilibria with its two neighbouring solids. In rev-vdW-DF2's tests of this slab with Cl, CO and an adatom, a finer k-mesh than the energies' moved an energy of adsorption by up to 0.01 eV (0.9%), a wider cell (where the site was the same) by 0.05 eV (3.9%), and more held layers by 0.03 eV (2.3%), where the percentages are of those energies' mean size. Large adsorbates in the wide cell also shift the top atoms sideways, by up to 0.5 Å, which those tests don't cover. ", "method": "Plane-wave PAW DFT. rev-vdW-DF2 made the structures and vibrations, from starts that learned potentials proposed, and r²SCAN+rVV10, optB88-vdW and RPBE are single points on those structures. optB88-vdW is close kin to rev-vdW-DF2, so their agreement shows little, and RPBE has no dispersion, so it binds large fragments too weakly. A star marks what is adsorbed. Each fragment is alone in its cell on a clean face, where a film that grows is crowded and rough. Energies are electronic, with no zero-point energy unless they say so. The slab is Ni40Si40, with its lowest 32 atoms held, in a cell of 1.16 nm² by 22.5 Å, with a dipole correction. Its k-mesh is 2×2 shifted for structures and 3×3 shifted for energies, which are extrapolated from a Gaussian smearing of 0.2 eV. Each energy had a search for lower electronic states. rev-vdW-DF2's also tested for a magnet, and the other methods have spin only where it found one. Free molecules and solids were relaxed in rev-vdW-DF2 too, in cells and meshes of their own, and each method has one cutoff for them and the slab. Atoms count as bonded within 1.22 times the sum of their covalent radii plus 0.1 Å, and hollows of different stacking aren't told apart. Wavenumbers are with the slab held still, so by the reduced mass the stretch of a bond to one of its atoms is too low, by up to about half where that atom is much the lighter.", "search": "The learned potential PET-MAD relaxed 112 starts, which were made by docking it at random sites. It then tried 96 changes to the lowest. Another learned potential relaxed 144 more starts. DFT relaxed 4 of the proposed structures.", "known_errors": ["Against 9 binding energies of H, O and small molecules on Ru, Rh and Ir, derived from measurements, the mean absolute error was 0.33 eV (29% of the mean size) in rev-vdW-DF2, 0.49 (43%) in r²SCAN+rVV10, 0.33 (29%) in optB88-vdW and 0.29 (25%) in RPBE. In rev-vdW-DF2, all of them were too strong. RPBE's error is mostly that of NH₃ and two alkanes, which it binds too weakly or not at all. In rev-vdW-DF2, 7 differences between them of over 0.2 eV (0.61 on average) were 25% off, and 100% had the right sign. So rev-vdW-DF2 missed our pass mark (0.2 eV and 25%, with differences under 50% off and 85% right in sign). Trends between faces are barely tested. No measured case had a halogen, a precursor or a large ligand, or was on Mo or a compound.", "A random 75 early fragments were searched again, about three times as hard and from another seed. In rev-vdW-DF2 that found a state over 0.1 eV lower (3% of a mean formation energy) in 6 of them, by at most 0.8 eV. The larger ones among them had had about 50 to 65 starts on PET-MAD, where later ones have 112."], "first_starts_that_became_something_else_on_PET-MAD": {"cyclo[C(CHCH)CHCHCHCH]*": 4, "cyclo[C(CHCHCHCH)CHCH]*": 3, "cyclo[CH(CCHCH)CHCHCH]*": 2, "cyclo[CCHCHCH(CH)CHCH]*": 1, "others": 5}, "formation_energy_eV": {"reaction": "7 CH4(g) → CHCHCHCHCCHCH* + 11 H2(g)", "rev-vdW-DF2": 6.79, "r²SCAN+rVV10": 7.36, "optB88-vdW": 6.68, "RPBE": 8.96, "range": "2.28 eV, 31% of their mean size (0.68 eV without RPBE)", "signs": "agree"}, "in_rev-vdW-DF2": {"bonded": "C to 1 Si (×4)", "bonds_to_the_slab_Å": {"C1–Si(s)": [1.87], "C5–Si(s)": [1.91], "C8–Si(s)": [1.97], "C12–Si(s)": [1.89]}, "own_bonds_Å": {"C1–C3": 1.36, "C3–C5": 1.46, "C5–C6": 1.37, "C6–C8": 1.47, "C8–C10": 1.49, "C10–C12": 1.35}, "bader_charge_e": -2.64, "bader_charges_e": {"C1": -0.75, "C3": -0.01, "C5": -0.68, "C6": -0.04, "C8": -0.55, "C10": -0.03, "C12": -0.74}, "work_function_eV": {"clean": 5.01, "with_it": 4.49}, "largest_move_of_a_slab_atom_Å": 0.15, "poses_and_their_eV_above_it_on_the_structures_mesh": [["C to 1 Si (×4)", 0.0], ["C to 1 Si (×3); C to 1 Ni; C to 1 Ni and 1 Si", 0.03], ["C to 1 Si (×3); C to 1 Ni; C to 1 Ni and 1 Si", 0.16], ["C to 1 Ni and 1 Si; C to 1 Ni (×3); C to 1 Si (×2); C to 2 Si", 0.24]], "structure_Å": "C1 0.00 0.00 1.89; H2 -0.20 0.85 2.55; C3 0.33 -1.18 2.48; H4 0.36 -1.23 3.57; C5 0.61 -2.43 1.78; C6 0.31 -3.64 2.35; H7 -0.18 -3.67 3.33; C8 0.57 -4.91 1.66; H9 1.59 -4.89 1.22; C10 0.35 -6.22 2.33; H11 -0.17 -6.21 3.30; C12 0.72 -7.40 1.77; H13 0.54 -8.33 2.32; Si(s) -0.49 0.26 0.10; Si(s) 1.47 -2.30 0.08; Si(s) -0.51 -4.85 0.01; Si(s) 1.52 -7.45 0.06"}, "run_times": ["a search for a fragment's poses with the learned potential PET-MAD (93 atoms): 739 s on 16 vCPUs (AMD EPYC).", "relaxations with a learned potential, and not DFT (93 atoms): 23 s on one shared H100.", "rev-vdW-DF2 relaxation of a slab, 5 runs (80 to 93 atoms): 40 to 145 s each on 16 vCPUs (AMD EPYC, Intel Xeon).", "rev-vdW-DF2 single point on a slab, with a search for lower electronic states, 4 runs (80 to 93 atoms): 25 to 288 s each on 16 vCPUs (AMD EPYC, Intel Xeon).", "r²SCAN+rVV10 single point on a slab, with a search for lower electronic states, 2 runs (80 to 93 atoms): 140 to 243 s each on 16 vCPUs (AMD EPYC, Intel Xeon).", "optB88-vdW single point on a slab, with a search for lower electronic states, 2 runs (80 to 93 atoms): 48 to 146 s each on 16 vCPUs (Intel Xeon).", "RPBE single point on a slab, with a search for lower electronic states, 2 runs (80 to 93 atoms): 28 to 70 s each on 16 vCPUs (AMD EPYC).", "rev-vdW-DF2 force constants of an adsorbate by finite differences in the DFT code, 3 runs (93 atoms): 466 to 509 s each on 16 vCPUs (Intel Xeon)."]}